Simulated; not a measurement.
{"material": "amorphous SiO₂/largely crystalline HfO₂ with an oxide layer of 50% Eu and 50% Zr", "family": "dipole layers between amorphous silica and largely crystalline hafnia", "design": {"dopant": "Zr", "codopant": "Eu", "share": 50}, "added_cations_1e14_per_cm2": {"Eu": 3.63, "Zr": 3.63}, "method": "Learned potentials made this structure. NEP89 quenched the two films, and PET-MAD relaxed them, and then, with every mass set to 25 u, melted the middle of the stack at 5000 K, held it at 3200 K for 4.5 ps, cooled it to 1400 K in 9 ps and then to 100 K, and relaxed it. r²SCAN in VASP at 420 eV (PAW, Γ point, dipole correction) then relaxed it for up to 12 steps, towards 0.12 eV/Å. Atoms tagged 0 stayed where the potentials put them, and those tagged 2 moved as one body. A threshold shift is the vacuum step of a blank, which is the same stack with a layer of HfO₂, less this stack's. The learned potential is poor for open 4f shells, so it melted Y in place of Eu, and only the DFT relaxation tells the two apart. There Eu is trivalent, with its 4f electrons held in the core, so their levels are left out of the gap. Our DFT code has no PAW file of Eu, Gd or Yb with 4f in the core, so VASP calculated these cells. The undoped ones are our DFT code's.", "check_against_measurements": "This method missed its check: for six elements, differences between mean shifts were 0.32 V off, where 0.25 was allowed and predicting no change gives 0.44. That supports a large change's direction, and not its size. The other quantities are unchecked. No measured shift was compared for Eu. No measured shift was compared for Zr.", "limits": "There is no silicon channel, gate metal or fixed charge, and the layer was put at the interface by hand. The potentials have no explicit long-range electrostatics. PET-MAD's energies favour large dipoles more than r²SCAN's do, so it probably exaggerates differences between layers. The slab's free faces can set its gap. The melt's height is fixed by an assumed volume for each oxide, which the added thickness mostly repeats.", "note": "This is one small glass. Its step scatters from glass to glass by 0.6 to 1.2 V, depending on the layer, so only the mean of many is a prediction. A state's shares are of its weight inside VASP's PAW spheres, and another division would give other shares.", "zero_of_the_shifts": "The blank only adds HfO₂ to HfO₂, which should shift nothing, yet its vacuum step lies 0.26 ± 0.05 V from that of the stack with no layer, for an unknown cause. So the zero of these shifts is unsure by about that much, and those from the blank were mostly more negative than the measured ones.", "threshold_shift_of_all_cells_V": {"mean": -0.274, "standard_error": 0.07, "cells": 127, "mean_from_the_stack_with_no_layer": -0.013}, "r2SCAN": {"vacuum_step_hafnia_less_silica_eV": -1.611, "slab_gap_eV": 4.253, "highest_filled_state_shares": {"Si": 0.0, "O": 0.9, "Hf": 0.02, "Eu": 0.03, "Zr": 0.04}, "lowest_empty_state_shares": {"Si": 0.0, "O": 0.14, "Hf": 0.83, "Eu": 0.01, "Zr": 0.02}, "threshold_shift_V": -0.168, "largest_force_left_eV_per_angstrom": 0.095, "dopants": {"Eu": {"effective_coordination_number": 4.97, "oxygen_bond_angstrom": 2.283, "share_of_its_oxygens_on_Si": 0.29, "share_of_its_oxygens_on_Hf": 0.53}, "Zr": {"effective_coordination_number": 4.44, "oxygen_bond_angstrom": 2.028, "share_of_its_oxygens_on_Si": 0.31, "share_of_its_oxygens_on_Hf": 0.44}}, "Si_O_Si_bridges": 44, "oxygens_on_one_Si": 8, "O_O_bonds": 0}, "structure_from_the_learned_potentials": {"cell_angstrom": [10.5, 10.5, 29.0], "elements": "Si O O Si O O O O O O O O O O Si O O O O Si O Si O Si O O O Si O O Si O Si Si O O O O O Si O O Si Si Si Si Si O O O O O O Si Si O O O Si Si Si Si O O O O O O Si Si O O O O O Hf O O Hf Hf O O O Hf Hf O Hf O Hf O O Hf O O O O O O O O O O Hf Hf O Hf O Hf Hf Hf O O Hf O O O O O O O O Hf O O O O O O Hf O O Hf O Hf Hf O Hf O Hf Hf Hf O O O O Eu Eu O O O O Eu Zr Zr O Eu O O O O Zr Zr O O O O", "tags": "0110000011001011011111110101001001100110111010111110011011000011000001101222211212122212221112222212212111211111211122111211212112221111222121221111111111111111111111", "positions_angstrom": [[5.218, 5.362, 7.841], [5.703, 2.237, 14.912], [8.32, 3.865, 9.203], [4.324, 3.213, 5.952], [1.137, 1.319, 5.768], [6.629, 0.207, 5.97], [0.399, 10.289, 7.922], [4.559, 6.758, 7.282], [2.821, 4.636, 9.536], [0.424, 1.808, 12.623], [2.836, 3.386, 5.31], [2.194, 7.564, 6.498], [0.782, 8.168, 9.847], [7.838, 1.337, 8.087], [1.765, 3.435, 9.204], [9.537, 6.212, 10.026], [4.456, 1.588, 6.081], [9.102, 9.423, 9.632], [10.273, 7.811, 12.298], [10.146, 0.603, 13.347], [5.288, 5.424, 9.454], [4.49, 9.726, 9.233], [3.918, 0.214, 10.357], [5.839, 2.735, 11.524], [0.028, 6.51, 5.349], [9.253, 10.331, 12.26], [10.154, 7.907, 7.503], [0.205, 7.041, 10.908], [5.563, 3.87, 5.076], [4.366, 4.037, 7.374], [1.881, 2.182, 12.012], [4.326, 9.26, 6.129], [7.028, 4.199, 5.778], [9.534, 4.926, 8.996], [1.308, 6.012, 11.437], [3.38, 8.829, 8.494], [7.637, 2.713, 5.986], [5.419, 8.614, 9.953], [5.39, 1.401, 12.303], [1.472, 2.885, 6.046], [4.134, 5.788, 11.84], [7.047, 10.196, 11.058], [6.121, 8.907, 11.386], [0.607, 7.782, 6.18], [0.446, 8.269, 13.738], [0.201, 0.11, 6.3], [8.617, 10.452, 10.795], [4.474, 3.405, 11.014], [9.261, 1.258, 14.573], [6.695, 3.68, 12.51], [4.83, 9.409, 12.432], [1.792, 2.91, 7.638], [9.182, 0.542, 5.989], [4.121, 4.88, 10.48], [7.937, 2.306, 9.389], [9.522, 5.233, 7.399], [6.52, 2.336, 10.12], [1.872, 2.297, 10.374], [10.381, 8.952, 8.735], [7.81, 1.194, 6.486], [5.103, 0.162, 6.522], [3.623, 8.076, 7.068], [0.324, 4.085, 9.385], [8.95, 1.479, 10.346], [5.194, 0.178, 8.13], [0.514, 9.245, 5.465], [6.644, 5.122, 7.073], [0.252, 3.848, 5.573], [9.777, 5.136, 5.812], [4.209, 0.384, 11.938], [0.858, 5.288, 14.527], [8.309, 4.967, 5.09], [0.212, 4.456, 20.231], [5.412, 8.444, 22.1], [5.413, 5.725, 21.915], [1.915, 6.979, 23.497], [1.914, 5.726, 21.915], [5.489, 9.817, 18.189], [8.874, 5.958, 19.7], [5.41, 1.724, 23.488], [7.173, 9.755, 20.231], [3.66, 0.431, 23.853], [6.971, 4.51, 16.461], [7.161, 9.561, 22.385], [0.162, 4.316, 22.403], [1.909, 3.199, 22.106], [3.776, 8.625, 18.253], [7.158, 2.871, 23.923], [8.909, 1.724, 23.491], [8.912, 3.202, 22.11], [8.463, 6.922, 17.841], [3.526, 3.169, 18.622], [7.268, 1.788, 19.627], [7.161, 8.125, 23.919], [1.905, 0.475, 21.902], [8.916, 5.73, 21.921], [8.908, 0.477, 21.902], [1.914, 8.446, 22.099], [3.525, 7.639, 16.485], [0.16, 2.87, 23.924], [5.41, 0.473, 21.901], [7.637, 2.028, 16.761], [3.662, 4.314, 22.395], [2.063, 0.426, 19.767], [0.117, 6.974, 19.665], [5.335, 5.92, 19.808], [3.663, 8.127, 23.918], [1.769, 5.956, 19.859], [5.51, 0.679, 19.758], [6.916, 3.449, 18.219], [7.175, 7.112, 20.097], [3.604, 4.581, 20.278], [5.413, 6.977, 23.498], [10.082, 7.771, 14.989], [3.772, 9.718, 20.241], [5.259, 2.009, 18.01], [7.158, 0.429, 23.858], [3.665, 5.682, 23.87], [9.737, 1.558, 18.26], [3.477, 5.245, 14.965], [8.708, 9.726, 18.147], [3.663, 9.562, 22.381], [6.895, 4.562, 20.129], [2.266, 9.863, 18.116], [7.163, 5.682, 23.875], [3.43, 7.09, 19.545], [8.913, 8.448, 22.107], [0.203, 10.17, 20.276], [8.881, 0.45, 19.759], [5.412, 3.198, 22.104], [0.17, 5.683, 23.878], [1.908, 1.724, 23.49], [8.786, 4.284, 18.534], [7.206, 8.366, 18.524], [0.088, 3.373, 18.414], [5.081, 4.589, 18.236], [0.164, 9.564, 22.383], [0.157, 0.429, 23.858], [8.915, 6.981, 23.504], [1.97, 4.448, 16.05], [7.162, 4.316, 22.4], [10.499, 3.973, 16.522], [3.66, 2.871, 23.919], [0.167, 8.127, 23.917], [4.195, 10.13, 15.398], [9.324, 5.94, 15.757], [5.196, 5.848, 16.278], [2.997, 2.91, 16.672], [2.812, 0.919, 12.522], [0.582, 9.91, 13.933], [1.951, 4.869, 18.1], [6.378, 5.942, 12.872], [5.568, 0.858, 16.187], [3.849, 8.382, 14.649], [6.932, 7.687, 11.932], [7.56, 3.184, 14.648], [1.666, 2.271, 19.037], [7.987, 5.336, 14.221], [7.167, 10.083, 15.974], [3.811, 1.727, 20.03], [2.274, 5.497, 13.1], [8.801, 0.49, 16.48], [2.306, 3.561, 12.71], [2.062, 7.769, 13.73], [5.417, 7.164, 14.494], [5.572, 7.192, 18.09]]}, "structure_after_r2SCAN": {"cell_angstrom": [10.5, 10.5, 29.0], "elements": "Si O O Si O O O O O O O O O O Si O O O O Si O Si O Si O O O Si O O Si O Si Si O O O O O Si O O Si Si Si Si Si O O O O O O Si Si O O O Si Si Si Si O O O O O O Si Si O O O O O Hf O O Hf Hf O O O Hf Hf O Hf O Hf O O Hf O O O O O O O O O O Hf Hf O Hf O Hf Hf Hf O O Hf O O O O O O O O Hf O O O O O O Hf O O Hf O Hf Hf O Hf O Hf Hf Hf O O O O Eu Eu O O O O Eu Zr Zr O Eu O O O O Zr Zr O O O O", "tags": "0110000011001011011111110101001001100110111010111110011011000011000001101222211212122212221112222212212111211111211122111211212112221111222121221111111111111111111111", "positions_angstrom": [[5.218, 5.362, 7.841], [5.671, 2.241, 14.772], [8.253, 3.87, 9.21], [4.324, 3.213, 5.952], [1.137, 1.319, 5.768], [6.629, 0.207, 5.97], [0.399, 10.289, 7.922], [4.559, 6.758, 7.282], [2.789, 4.608, 9.51], [0.413, 1.687, 12.545], [2.836, 3.386, 5.31], [2.194, 7.564, 6.498], [0.731, 8.158, 9.881], [7.838, 1.337, 8.087], [1.732, 3.406, 9.198], [9.504, 6.167, 10.014], [4.456, 1.588, 6.081], [9.041, 9.432, 9.518], [10.237, 7.652, 12.308], [10.179, 0.428, 13.21], [5.278, 5.395, 9.461], [4.506, 9.71, 9.212], [3.906, 0.164, 10.344], [5.806, 2.65, 11.44], [0.028, 6.51, 5.349], [9.346, 10.16, 12.083], [10.154, 7.907, 7.503], [0.179, 6.966, 10.888], [5.563, 3.87, 5.076], [4.366, 4.037, 7.374], [1.879, 2.094, 11.996], [4.326, 9.26, 6.129], [7.028, 4.199, 5.778], [9.5, 4.886, 8.982], [1.28, 5.91, 11.376], [3.38, 8.829, 8.494], [7.637, 2.713, 5.986], [5.466, 8.594, 9.885], [5.371, 1.337, 12.259], [1.472, 2.885, 6.046], [4.058, 5.774, 11.796], [7.032, 10.229, 11.02], [6.173, 8.891, 11.311], [0.607, 7.782, 6.18], [0.444, 8.138, 13.712], [0.201, 0.11, 6.3], [8.596, 10.438, 10.704], [4.442, 3.397, 11.04], [9.227, 1.014, 14.394], [6.795, 3.53, 12.348], [4.861, 9.321, 12.357], [1.792, 2.91, 7.638], [9.182, 0.542, 5.989], [4.08, 4.853, 10.454], [7.879, 2.306, 9.374], [9.522, 5.233, 7.399], [6.409, 2.286, 9.995], [1.887, 2.274, 10.369], [10.381, 8.952, 8.735], [7.81, 1.194, 6.486], [5.103, 0.162, 6.522], [3.623, 8.076, 7.068], [0.271, 4.011, 9.376], [8.884, 1.503, 10.365], [5.194, 0.178, 8.13], [0.514, 9.245, 5.465], [6.644, 5.122, 7.073], [0.252, 3.848, 5.573], [9.777, 5.136, 5.812], [4.205, 0.302, 11.92], [0.858, 5.172, 14.5], [8.309, 4.967, 5.09], [0.238, 3.96, 19.956], [5.398, 7.971, 21.804], [5.4, 5.252, 21.62], [1.902, 6.506, 23.202], [1.901, 5.253, 21.62], [5.486, 9.4, 17.952], [8.875, 5.519, 19.463], [5.396, 1.251, 23.193], [7.164, 9.307, 19.984], [3.647, -0.042, 23.558], [7.108, 4.228, 16.322], [7.148, 9.089, 22.09], [0.149, 3.844, 22.107], [1.896, 2.726, 21.811], [3.785, 8.218, 18.06], [7.145, 2.398, 23.627], [8.895, 1.251, 23.196], [8.898, 2.729, 21.815], [8.458, 6.556, 17.696], [3.523, 2.712, 18.348], [7.273, 1.337, 19.386], [7.147, 7.653, 23.624], [1.892, 0.002, 21.606], [8.902, 5.257, 21.626], [8.895, 0.004, 21.607], [1.9, 7.973, 21.803], [3.649, 7.44, 16.216], [0.146, 2.398, 23.629], [5.397, 0.0, 21.606], [7.579, 1.67, 16.549], [3.648, 3.841, 22.1], [2.04, -0.012, 19.486], [0.139, 6.479, 19.404], [5.308, 5.463, 19.542], [3.65, 7.654, 23.622], [1.77, 5.433, 19.56], [5.515, 0.26, 19.494], [6.938, 3.067, 17.979], [7.148, 6.641, 19.904], [3.582, 4.108, 19.996], [5.399, 6.505, 23.202], [10.056, 7.727, 14.984], [3.747, 9.259, 19.98], [5.278, 1.635, 17.831], [7.145, -0.044, 23.563], [3.652, 5.209, 23.575], [9.694, 1.114, 18.0], [3.43, 4.928, 14.852], [8.556, 9.327, 17.833], [3.649, 9.089, 22.086], [6.901, 4.113, 19.86], [2.29, 9.45, 17.85], [7.149, 5.21, 23.58], [3.398, 6.602, 19.257], [8.899, 7.976, 21.812], [0.179, 9.713, 19.978], [8.865, -0.001, 19.464], [5.399, 2.725, 21.808], [0.156, 5.21, 23.583], [1.895, 1.251, 23.194], [8.831, 3.884, 18.273], [7.153, 7.932, 18.373], [0.074, 2.895, 18.104], [5.076, 4.167, 17.972], [0.15, 9.091, 22.088], [0.144, -0.044, 23.563], [8.901, 6.508, 23.208], [1.972, 3.872, 15.726], [7.148, 3.843, 22.105], [10.522, 3.367, 16.179], [3.646, 2.399, 23.624], [0.153, 7.654, 23.622], [4.124, 10.041, 15.046], [9.41, 5.727, 15.666], [5.246, 5.523, 15.99], [3.105, 2.405, 16.393], [2.809, 0.834, 12.5], [0.64, 9.771, 13.81], [1.928, 4.363, 17.759], [6.533, 5.84, 12.616], [5.47, 0.742, 15.897], [3.904, 8.239, 14.42], [7.066, 7.715, 11.813], [7.687, 2.973, 14.462], [1.659, 1.812, 18.728], [8.025, 5.217, 14.095], [6.996, 9.884, 15.529], [3.782, 1.259, 19.746], [2.258, 5.423, 13.048], [8.665, 0.072, 16.182], [2.252, 3.432, 12.804], [2.041, 7.596, 13.667], [5.41, 6.929, 14.217], [5.553, 6.782, 17.91]]}, "run_times": ["melt and quench of 2 cells with the learned potential PET-MAD, 64 runs (166 atoms): 3,130 to 5,239 s each on 4 vCPUs (AMD EPYC, Intel Xeon).", "r²SCAN relaxation in VASP, 128 runs (166 atoms): 823 to 12,157 s each on 16 vCPUs (AMD EPYC, Intel Xeon).", "HSE06 single point in VASP, 4 runs (166 atoms): 1,653 to 2,322 s each on 16 vCPUs (AMD EPYC, Intel Xeon)."]}